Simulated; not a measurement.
{"formula": "Y8Sc", "space_group": "I4/mmm", "property": "Bader charges", "method": {"name": "r²SCAN, with Bader's analysis of the density", "program": "our DFT code", "known_error": "In our tests on over 100 crystals, our DFT code's and VASP's mean charges of an element differed by 0.01 e in the median, and by about 0.3 e at most, in perchlorates, where our DFT code's match a calculation with all the electrons."}, "notes": ["Sites are numbered by element in the order of the structure's list, and are given only where an element's atoms differ by 0.05 e or more.", "A range is over the atoms of one site, which the magnetic order or its distortion makes unlike.", "A Bader charge is not an oxidation state: in a salt it's usually smaller, and in an alloy it also counts how the atoms share the space.", "Our own script averages the atoms' charges, and gives any maximum of the density on a bond between two like atoms of a non-metal or metalloid to those atoms.", "Electrons between the atoms, as in an electride, count as an atom's unless the density has a maximum there."], "caution": "The crystal's structure or ground state is in some doubt; see the notes after the results.", "structure": {"cell": {"a": 10.783, "c": 5.071}, "sites": [["Y", "8h", 0.3381, 0.3381, 0], ["Y", "8i", 0.3329, 0, 0], ["Sc", "2a", 0, 0, 0]], "relaxed_in": "r²SCAN", "starting_structure": "a calculated one from the Alexandria database"}, "values": {"mean_charges_e": {"Y": 0.06, "Sc": -0.24}, "charges_of_unlike_sites_e": {"Y1": 0.03, "Y2": {"from": 0.06, "to": 0.12}}, "mean_basin_volumes_Å3": {"Y": 32.7, "Sc": 31.1}, "electrons_outside_the_atoms_per_formula_unit": 0.25}, "ground_state": {"method": "r²SCAN", "program": "our DFT code", "energy_above_hull_meV_per_atom": 76, "magnetic_order": "antiferromagnetic"}, "notes_on_the_results": {"notes": ["The density has maxima away from the nuclei, whose 0.25 electrons per formula unit belong to no atom.", "The remaining notes are on the crystal's structure and ground state.", "DFT often gives a metal weak moments that the real one lacks, so this one's may not be real.", "In its magnetic order, a distortion shifts atoms by up to 0.03 Å, which is averaged out in the structure that is given."]}, "run_times": {"this_property": ["Our DFT code, r²SCAN single point with Bader charges (18 atoms, 180 k-points, spin-polarised): 11 min on 16 vCPUs (AMD EPYC).", "Our DFT code, r²SCAN single point with Bader charges (18 atoms, 180 k-points, spin-polarised): 18 min on 32 vCPUs (AMD EPYC).", "Together these used 12 vCPU-hours."]}}